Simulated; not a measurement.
{"formula": "ScHf3N", "space_group": "Pmn2_1", "property": "core-level shift in X-ray photoemission", "of": {"line": "Sc 2p", "reference": "scandium, in space group 194"}, "method": {"name": "r²SCAN without spin–orbit coupling, with a core electron lifted to the Fermi level on one atom in a supercell of 40 atoms, and the valence electrons relaxed (ΔSCF). Our own script subtracts the reference crystal's result", "program": "VASP 6.6.1", "known_error": "In our tests on 43 lines of metals it missed the measured shifts by 0.3 eV on average, and Pd's and Pt's in intermetallics were about 0.6 too high."}, "notes": ["A positive shift is a higher binding energy than the reference's. The initial-state part is from the level's depth in the ground state, and the screening part is positive where the hole is screened less well than in the reference. Satellites, vibrations and surfaces are left out.", "The level's depth is from the crystal's own cell, and the screening part from two runs of the supercell with the same settings, with the hole and without. There the hole's atom is a species of its own, and the others may have softer PAW files.", "The reference was calculated at its measured structure."], "values": {"binding_energy_from_the_fermi_level_eV": 398.09, "binding_energy_shift_eV": -0.21, "initial_state_part_eV": -0.54, "screening_part_eV": 0.33, "counted_from": "the Fermi level", "reference_counted_from": "the Fermi level"}, "structure": {"cell": {"a": 6.445, "b": 5.637, "c": 5.139}, "sites": [["Sc", "2a", 0, 0.1745, 0], ["Hf", "2a", 0, 0.8295, 0.5007], ["Hf", "4b", 0.2487, 0.3516, 0.5099], ["N", "2a", 0, 0.5098, 0.7538]], "relaxed_in": "r²SCAN", "starting_structure": "a calculated one from the Alexandria database"}, "ground_state": {"method": "r²SCAN", "program": "our DFT code", "energy_above_hull_meV_per_atom": 73, "magnetic_order": "none"}, "run_times": {"this_property": ["VASP, r²SCAN ground state with its core levels, 2 runs: 26 s (2 atoms, 5,200 k-points) and 2.6 min (10 atoms, 490 k-points) on 16 vCPUs (AMD EPYC).", "VASP, r²SCAN ΔSCF core-level binding energy from a ground state and a core-hole run, 2 runs: 11 min (36 atoms, 48 k-points) and 18 min (40 atoms, 32 k-points) on 16 vCPUs.", "Together these used 8.4 vCPU-hours.", "Its runs, timed or not, include those on its reference."]}}